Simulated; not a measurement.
{"formula": "C2H18F6N8O2Si", "space_group": "P-1", "property": "band gap under pressure", "method": {"name": "r²SCAN+rVV10, from cells of slightly less and more volume with the shape and atoms relaxed, at 0 K", "program": "dft", "known_error": "In our tests of r²SCAN on nine mostly stiff crystals without moments, the gap's dE/d ln V was on average 1.0 eV from the measured one and its dE/dP 7 meV per GPa, though a soft crystal's error per GPa can be many times that."}, "notes": ["Its molecules, chains or layers are only weakly bound to one another, so the modulus, and any slope per GPa, is rough.", "The remaining notes are on the crystal's structure and ground state.", "In a crystal of molecules, the gap in r²SCAN+rVV10 was typically 35 to 45% narrower than by G₀W₀ in our tests."], "structure": {"cell": {"a": 6.39, "b": 6.516, "c": 7.667, "alpha": 73.73, "beta": 84.01, "gamma": 91.87}, "sites": [["Si", "1a", 0, 0, 0], ["C", "2i", 0.4756, 0.238, 0.5232], ["O", "2i", 0.2736, 0.4565, 0.1354], ["N", "2i", 0.1747, 0.6773, 0.6235], ["N", "2i", 0.2698, 0.2408, 0.51], ["N", "2i", 0.3926, 0.6788, 0.6301], ["N", "2i", 0.4497, 0.8417, 0.3183], ["H", "2i", 0.1138, 0.5238, 0.6777], ["H", "2i", 0.1115, 0.7661, 0.7033], ["H", "2i", 0.1617, 0.1672, 0.617], ["H", "2i", 0.2221, 0.3818, 0.0534], ["H", "2i", 0.2239, 0.3082, 0.3848], ["H", "2i", 0.2565, 0.6077, 0.0809], ["H", "2i", 0.2933, 0.8612, 0.3183], ["H", "2i", 0.457, 0.6163, 0.7483], ["H", "2i", 0.4499, 0.08, 0.7933], ["F", "2i", 0.0531, 1.0065, 0.2102], ["F", "2i", 0.1237, 0.246, 0.9064], ["F", "2i", 0.2323, 0.8874, 0.9674]], "relaxed_in": "r²SCAN+rVV10", "starting_structure": "a measured one from the Crystallography Open Database"}, "values": {"gap_slope_with_pressure_meV_per_GPa": 96.0, "gap_slope_with_log_volume_eV": -1.97, "least_direct_gap_slope_with_log_volume_eV": -2.57, "hydrostatic_bulk_modulus_GPa": 20.5}, "ground_state": {"method": "r²SCAN+rVV10", "program": "dft", "energy_above_hull_meV_per_atom": 88, "band_gap_eV": 5.67, "magnetic_order": "none"}, "notes_on_the_results": {"notes": ["With 2% less and more volume (steps of 0.02 in ln V), and the shape and atoms relaxed, the pressure changes by +0.44 and −0.38 GPa, which is a bulk modulus of 20.5 GPa. Each 1% of volume changes a by 0.29%, b by 0.39% and c by 0.53%, and the angles too.", "The r²SCAN+rVV10 gap changes by +43 meV when squeezed and by −35 meV when stretched, so dE/d ln V is −1.97 eV and dE/dP is 96.0 meV per GPa.", "The least direct gap changes by +55 meV when squeezed and by −48 meV when stretched, so its dE/d ln V is −2.57 eV and its dE/dP is 125.5 meV per GPa.", "The remaining notes are on the crystal's structure and ground state.", "Its volume ends 7% smaller than in the measured structure from which it began. The calculation leaves out thermal and zero-point expansion."]}, "run_times": {"this_property": ["r²SCAN+rVV10 relaxation in a fixed cell, 9 runs (37 atoms, 144 k-points): from 8 s (1 step) to 73 s (7 steps) on 16 vCPUs, summing to 6.3 min.", "r²SCAN+rVV10 single point with band energies, 3 runs (37 atoms, 36 k-points, bands at 83 k-points): 7 to 23 s each on 16 vCPUs, summing to 49 s.", "Together these used 1.9 vCPU-hours."]}}